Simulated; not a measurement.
{"formula": "Pd2ZrGa", "space_group": "Fm-3m", "property": "relaxed structure and ground state", "method": {"name": "RPBE", "program": "dft", "in_general": "The crystal is relaxed with density functional theory in a plane-wave PAW code, using RPBE, a GGA functional, with spin. DFT starts from a learned potential's guess (PET-MAD or PET-OMat) where that lies near the starting structure, and from the starting structure too where the guess goes far. A few collinear magnetic orders are tried wherever a moment survives, and the relaxation keeps the starting symmetry unless such an order lowers it. All this is at 0 K, for perfectly ordered crystals, without zero-point energy, spin–orbit coupling, a Hubbard U or long-range dispersion forces."}, "values": {"volume_Å3_per_atom": 17.23, "density_g_per_cm3": 9.01, "formation_energy_eV_per_atom": -0.708, "band_gap_eV": 0.0, "magnetic_order": "none"}, "structure": {"cell": {"a": 6.508}, "sites": [["Pd", "8c", 0.25, 0.25, 0.25], ["Zr", "4a", 0, 0, 0], ["Ga", "4b", 0.5, 0.5, 0.5]], "relaxed_in": "RPBE", "starting_structure": "a calculated one from the Materials Cloud three-dimensional crystals database, as copied in the data set Massive Atomic Diversity", "before_relaxation": {"space_group": "Fm-3m", "cell": {"a": 6.366}, "sites": [["Pd", "8c", 0.25, 0.25, 0.25], ["Zr", "4a", 0, 0, 0], ["Ga", "4b", 0.5, 0.5, 0.5]]}}, "notes_on_the_results": {"notes": ["Relaxed Pd₂ZrGa: space group Fm-3m, 4 atoms in the primitive cell, 17.23 Å³ per atom, 9.01 g/cm³", "Neighbours: Pd has 4 Ga at 2.82 Å, 4 Zr at 2.82 Å and 6 Pd at 3.25 Å. Zr has 8 Pd at 2.82 Å and 6 Ga at 3.25 Å. Ga has 8 Pd at 2.82 Å and 6 Zr at 3.25 Å.", "Formation energy: −0.708 eV per atom, from fcc Pd (space group Fm-3m, ferromagnetic in RPBE, unlike the real metal), hcp Zr (space group P6_3/mmc) and α-Ga (space group Cmce).", "Magnetism: no moments. No lower state came from starting with parallel or opposed spins.", "Band gap (RPBE): none, so it is a metal. The density of states at the Fermi level, averaged over about 0.1 eV, is 0.71 per eV per atom."]}, "run_times": {"this_calculation": ["RPBE single point, 7 runs: from 3 s (4 atoms, 5×5×5 k-mesh, spin-polarised) to 5 s (8 atoms, 256 k-points, spin-polarised, light settings) on 4 vCPUs (AMD EPYC), summing to 25 s.", "RPBE relaxation, 2 runs (4 atoms): 3 s (8×8×8 k-mesh, 5 steps) and 7 s (15×15×15 k-mesh, 4 steps) on 4 vCPUs (AMD EPYC).", "RPBE single point with band energies (4 atoms, 9×9×9 k-mesh, bands at 108 k-points): 4 s on 4 vCPUs (AMD EPYC).", "Together these used 2.6 vCPU-minutes."]}}